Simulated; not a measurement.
{"film": "amorphous SiO₂ with one OH group to six Si", "guest": "V", "method": "Plane-wave PAW DFT in our DFT code, at Γ, in fixed periodic cells with one added atom of the guest. Many starts were proposed by a learned potential, and r²SCAN found every structure here, with a cutoff of 330 eV, coarse grids and a held total spin. Energies are single points at those structures, with a free spin and the program's search for lower electronic states, in r²SCAN, r²SCAN+rVV10 and PBEsol at 570 eV, and in HSE06 and DD-PBE0 at 510 eV. (The cutoffs are smooth, and the program's warnings quote their upper ends, 10% higher.) Another method may prefer another site, spin or path than r²SCAN's. DD-PBE0 is PBE0 with 1/ε∞ of exact exchange, here 0.47. A full shell with a wide gap was tested for a magnetic state only in r²SCAN. There is no spin–orbit coupling, and no thermal or zero-point term. A cell's highest filled and lowest empty Kohn–Sham levels are given where they lie at the guest, shifted for its images, which can put them outside the gap.", "cells": "The film is modelled by 5 periodic cells, with no surface, which were chosen from 12 for a low energy and a wide gap. Each was built from chosen groups, with no dangling bond, by Wooten, Winer and Weaire's bond switching on our own rough springs, at a chosen 2.15 g/cm³, so its chemistry is assumed, and a deposited film has more defects. The learned potential PET-MAD-S 1.6 then relaxed each, with or without a brief anneal, and kept whichever of 60 or more local disturbances lowered it, and r²SCAN+rVV10 relaxed it to zero stress. This record uses 3 of them.", "check_against_measurements": "We found no measured energy of solution or charge level to check these against. Ten ions' bonds in silica, two silicate glasses and As₂Se₃ were a mean of 3.7% from those in X-ray absorption, and mostly too long, which missed our mark of 3%. The measured ions have compensating charges nearby, which these lack, and six are in a glass of another composition.", "known_errors": "Cells scatter by a median 0.14 eV, and in 10 trials another seed's first search moved the stablest energy by a mean of 0.15 eV (each about 6% of a typical one), and at worst by 0.65 eV. In cells four times as large, 9 energies at charge +1 moved by a mean of 0.02 eV (about 1%), 16 at +2 by 0.10 eV (2%), and 10 at higher charges by 0.25 eV (5%), and at worst by 0.53 eV. About a tenth of charged sites have a potential that is centred away from the guest, and can be further off. VASP's r²SCAN, at the same structures, differed from 21 energies of solution by a mean of 0.04 eV (1.5%). A search twice as hard found a site over 0.1 eV lower for 16 of 81 charges, and ended that much higher for 3. Real films have rarer and deeper sites, and other defects, than a few small cells do, and their density may differ.", "film_alone": {"atoms_in_a_cell": {"Si": 36, "O": 75, "H": 6}, "density_g_per_cm3": 2.2, "r²SCAN_permittivity_at_Γ_as_a_median_of_three_cells": {"static": 3.94, "optical": 2.13}, "gap_at_Γ_eV": {"r²SCAN": 6.36, "r²SCAN+rVV10": 6.23, "PBEsol": 5.64, "HSE06": 7.5, "DD-PBE0": 10.59}}, "definitions": "An energy of solution is that of moving one atom from its own crystal (bcc V, relaxed in each semilocal method on a dense mesh), or from the vacuum, to the lowest site found in a cell. Any electrons go to or from the middle of that method's gap. A real contact sets another Fermi level, and each eV higher adds the charge × 1 eV, so a negative energy needn't mean that the metal dissolves. A charge is the whole cell's, and needn't be the guest's oxidation state. Its images are corrected by Kumagai and Oba's scheme. Charges from 0 to +3 were tried. A learned potential relaxed over 100 starts in a cell, in its voids and its bonds, and at each charge r²SCAN relaxed the lowest few and some others. In cell 2 r²SCAN also started from low sites found there for Y. In cell 3 r²SCAN also started from low sites found there for Y. The guest replaces no atom, so a slow reaction with the film could end lower. A charge has values only if r²SCAN leaves no loose electron, hole or spin in the film in at least half of the cells, though the film's own bonds may take up or give a pair of electrons. A level under 0 or over the gap lies in a band. Two of the film's atoms count as bonded up to 0.33 Å over their covalent radii's sum, unless both are Si, Ge, B or P and they share two or more N, O or C neighbours. A bond is listed as broken or made only if their distance also changes by over 0.5 Å, and a metal's contacts with metals, Si or Ge aren't listed.", "stablest_charge_at_mid-gap": {"r²SCAN": "+1", "r²SCAN+rVV10": "+1", "PBEsol": "+1", "HSE06": "+1", "DD-PBE0": "+2"}, "its_mean_energy_of_solution_eV": {"from_its_crystal": {"r²SCAN": -0.13, "r²SCAN+rVV10": -0.2, "PBEsol": 0.96}, "from_the_free_atom": {"r²SCAN": -4.77, "r²SCAN+rVV10": -5.11, "PBEsol": -5.02, "HSE06": -4.46, "DD-PBE0": -4.95}}, "references'_moments_μB": {"the_free_atom": 5.0}, "mean_charge_levels_over_the_valence_edge_eV": {"r²SCAN": {"+3/+2": -0.21, "+2/+1": 1.95, "+1/0": 3.51}, "r²SCAN+rVV10": {"+3/+2": -0.21, "+2/+1": 1.95, "+1/0": 3.51}, "PBEsol": {"+3/+2": -0.03, "+2/+1": 1.39, "+1/0": 3.42}, "HSE06": {"+3/+2": 0.5, "+2/+1": 3.17, "+1/0": 4.28}, "DD-PBE0": {"+3/+2": 1.95, "+2/+1": 5.56, "+1/0": 5.94}}, "methods_agree_on": {"the_stablest_charge": false, "the_sign_from_its_crystal": false, "the_sign_from_the_free_atom": true}, "by_charge": {"0": {"mean_from_its_crystal_eV": {"r²SCAN": 0.21, "r²SCAN+rVV10": 0.19, "PBEsol": 1.56}, "mean_from_the_free_atom_eV": {"r²SCAN": -4.44, "r²SCAN+rVV10": -4.72, "PBEsol": -4.42, "HSE06": -3.93, "DD-PBE0": -4.03}, "r²SCAN_lowest_sites": {"cell 1": {"from_its_crystal_eV": 0.65, "film's_bonds_changed": {"broken": {"O–H": 1}, "made": {"Si–H": 1}}, "neighbours_Å": "H 1.79, O 1.96, O 2.13, O 2.13, O 2.13", "guest's_Bader_charge_e": 1.47, "cell's_moment_μB": 3.0, "guest's_Hirshfeld_moment_μB": 2.69, "highest_filled_level": {"over_the_film's_valence_edge_eV": 3.89, "share_on_the_guest": 0.79}, "lowest_empty_level": {"over_the_film's_valence_edge_eV": 6.16, "share_on_the_guest": 0.5}}, "cell 2": {"from_its_crystal_eV": 0.0, "film's_bonds_changed": {"broken": {"Si–O": 1, "O–H": 3}, "made": {"Si–O": 1, "O–H": 1, "H–H": 1}}, "neighbours_Å": "O 1.92, O 1.96, H 1.97, O 2.20", "guest's_Bader_charge_e": 1.53, "cell's_moment_μB": 3.0, "guest's_Hirshfeld_moment_μB": 2.63, "highest_filled_level": {"over_the_film's_valence_edge_eV": 3.84, "share_on_the_guest": 0.72}, "lowest_empty_level": {"over_the_film's_valence_edge_eV": 5.95, "share_on_the_guest": 0.76}}, "cell 3": {"film's_bonds_changed": {"broken": {"Si–O": 1, "O–H": 2}, "made": {"Si–O": 1, "H–H": 1}}, "neighbours_Å": "O 1.94, O 1.96, H 1.99, H 2.00, O 2.22, O 2.34", "guest's_Bader_charge_e": 1.53, "cell's_moment_μB": 3.0, "guest's_Hirshfeld_moment_μB": 2.64, "highest_filled_level": {"over_the_film's_valence_edge_eV": 4.27, "share_on_the_guest": 0.81}}}}, "+1": {"mean_from_its_crystal_eV": {"r²SCAN": -0.13, "r²SCAN+rVV10": -0.2, "PBEsol": 0.96}, "mean_from_the_free_atom_eV": {"r²SCAN": -4.77, "r²SCAN+rVV10": -5.11, "PBEsol": -5.02, "HSE06": -4.46, "DD-PBE0": -4.68}, "r²SCAN_lowest_sites": {"cell 1": {"from_its_crystal_eV": 0.07, "charge_correction_in_that_eV": 0.41, "film's_bonds_changed": {"broken": {"O–H": 1}}, "neighbours_Å": "H 1.65, O 1.83, O 2.07, O 2.11, O 2.15, O 2.46", "guest's_Bader_charge_e": 1.78, "cell's_moment_μB": 2.0, "guest's_Hirshfeld_moment_μB": 1.86, "highest_filled_level": {"over_the_film's_valence_edge_eV": 1.9, "share_on_the_guest": 0.77}, "lowest_empty_level": {"over_the_film's_valence_edge_eV": 3.3, "share_on_the_guest": 0.76}}, "cell 2": {"from_its_crystal_eV": -0.22, "charge_correction_in_that_eV": 0.42, "film's_bonds_changed": {"broken": {"Si–O": 1, "O–H": 3}, "made": {"Si–O": 1, "O–H": 1, "H–H": 1}}, "neighbours_Å": "O 1.79, O 1.81, H 1.99, H 2.00, O 2.01, O 2.25", "guest's_Bader_charge_e": 1.88, "cell's_moment_μB": 2.0, "guest's_Hirshfeld_moment_μB": 1.77, "highest_filled_level": {"over_the_film's_valence_edge_eV": 1.44, "share_on_the_guest": 0.7}, "lowest_empty_level": {"over_the_film's_valence_edge_eV": 3.4, "share_on_the_guest": 0.73}, "atoms_within_3.6_Å_of_the_guest_xyz": "O -1.74 0.21 -0.40; O 1.13 0.79 -1.17; H 0.25 1.43 1.37; H -0.14 1.81 0.83; O 0.49 -1.39 1.37; O -0.05 -2.04 -0.94; Si 0.97 -2.58 0.23; Si -2.11 0.41 -1.97; O -1.31 -0.75 -2.81; Si 0.17 -1.33 3.03; Si 2.08 0.73 -2.48; O 2.48 -2.28 -0.18; Si -0.98 -2.26 -2.33; O -1.52 1.84 -2.42; O 0.01 0.24 3.42"}, "cell 3": {"charge_correction_in_that_eV": 0.44, "film's_bonds_changed": {"broken": {"Si–O": 1, "O–H": 2}, "made": {"Si–O": 1, "H–H": 1}}, "neighbours_Å": "O 1.79, O 1.82, H 2.06, O 2.15, O 2.23", "guest's_Bader_charge_e": 1.91, "cell's_moment_μB": 2.0, "guest's_Hirshfeld_moment_μB": 1.8, "highest_filled_level": {"over_the_film's_valence_edge_eV": 1.17, "share_on_the_guest": 0.69}, "lowest_empty_level": {"over_the_film's_valence_edge_eV": 2.65, "share_on_the_guest": 0.77}}}}, "+3": {"mean_from_its_crystal_eV": {"r²SCAN": 4.51, "r²SCAN+rVV10": 4.29, "PBEsol": 5.23}, "mean_from_the_free_atom_eV": {"r²SCAN": -0.14, "r²SCAN+rVV10": -0.62, "PBEsol": -0.74, "HSE06": -0.64, "DD-PBE0": -1.6}, "r²SCAN_lowest_sites": {"cell 1": {"from_its_crystal_eV": 4.12, "charge_correction_in_that_eV": 3.67, "film's_bonds_changed": "none", "neighbours_Å": "O 1.94, O 2.00, O 2.03, O 2.10, O 2.15, O 2.40", "guest's_Bader_charge_e": 2.03, "cell's_moment_μB": 2.0, "guest's_Hirshfeld_moment_μB": 1.85, "lowest_empty_level": {"over_the_film's_valence_edge_eV": -1.09, "share_on_the_guest": 0.81}}, "cell 2": {"from_its_crystal_eV": 4.29, "charge_correction_in_that_eV": 3.5, "film's_bonds_changed": {"broken": {"Si–O": 1}, "made": {"Si–O": 1}}, "neighbours_Å": "O 1.78, O 2.06, O 2.08, O 2.11, O 2.16", "guest's_Bader_charge_e": 1.95, "cell's_moment_μB": 2.0, "guest's_Hirshfeld_moment_μB": 1.86, "highest_filled_level": {"over_the_film's_valence_edge_eV": -0.9, "share_on_the_guest": 0.75}, "lowest_empty_level": {"over_the_film's_valence_edge_eV": 0.62, "share_on_the_guest": 0.76}}, "cell 3": {"charge_correction_in_that_eV": 3.77, "film's_bonds_changed": "none", "neighbours_Å": "O 1.95, O 1.97, O 1.97, O 2.02, O 2.69", "guest's_Bader_charge_e": 2.01, "cell's_moment_μB": 2.0, "guest's_Hirshfeld_moment_μB": 1.88, "lowest_empty_level": {"over_the_film's_valence_edge_eV": -1.04, "share_on_the_guest": 0.76}}}}}, "doubts": ["Some of these results are doubtful; see the notes after them."], "notes_on_the_results": {"doubts": ["At charge +3 in cell 3, the film ends 0.06 eV lower in r²SCAN once the guest is taken out again, and that gain isn't counted."]}, "run_times": ["the guest's starting places, by geometry alone, 3 runs: 9 to 13 s each on 4 vCPUs (AMD EPYC 9755).", "relaxations with a learned potential, and not DFT, 24 runs (118 atoms): 3 to 31 s each on one shared H100.", "relaxations at each charge, in r²SCAN at the searches' cutoff, in our DFT code, 3 runs (118 atoms): 190 to 210 s each on one H100.", "single points in r²SCAN, then r²SCAN+rVV10, then PBEsol, with the search for lower states, in our DFT code, 15 runs (117 to 118 atoms): 43 to 716 s each on 8 vCPUs (AMD EPYC, AMD EPYC 9755, Intel Xeon).", "single points in HSE06, then DD-PBE0, with the search for lower states, in our DFT code, 3 runs (117 atoms): 13 to 15 s each on one H200.", "relaxations of the film with the guest taken out, in r²SCAN at the searches' cutoff, in our DFT code, 6 runs (117 atoms): 292 to 963 s each on 4 vCPUs (AMD EPYC 9755).", "single points in r²SCAN, with the search for lower states, in our DFT code, 6 runs (117 atoms): 60 to 548 s each on 8 vCPUs (AMD EPYC 9755).", "single points in HSE06, then DD-PBE0, with the search for lower states, in our DFT code, 12 runs (118 atoms): 30 to 45 s each on one H100.", "relaxations at each charge, in r²SCAN at the searches' cutoff, in our DFT code, 9 runs (118 atoms): 200 to 1,195 s each on 4 vCPUs (AMD EPYC 9755).", "the free atom in r²SCAN, in our DFT code (1 atoms): 92 s on 8 vCPUs (AMD EPYC).", "the free atom in r²SCAN+rVV10, in our DFT code (1 atoms): 97 s on 8 vCPUs (AMD EPYC).", "the free atom in PBEsol, in our DFT code (1 atoms): 85 s on 8 vCPUs (AMD EPYC).", "the free atom in HSE06, in our DFT code (1 atoms): 114 s on 8 vCPUs (AMD EPYC).", "the free atom in DD-PBE0, in our DFT code (1 atoms): 299 s on 8 vCPUs (AMD EPYC).", "the guest's own crystal, relaxed in r²SCAN, in our DFT code (1 atoms): 15 s on 8 vCPUs (AMD EPYC).", "the guest's own crystal, relaxed in r²SCAN+rVV10, in our DFT code (1 atoms): 14 s on 8 vCPUs (AMD EPYC).", "the guest's own crystal, relaxed in PBEsol, in our DFT code (1 atoms): 9 s on 8 vCPUs (AMD EPYC)."]}